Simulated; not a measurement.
{"material": "Ni₅Ga₃ on O-terminated diamond(111)", "family": "contacts to diamond", "design": {"semiconductor": "diamond", "face": "(111)", "contact": "Ni5Ga3", "termination": "O"}, "name": "Ni₅Ga₃ on O-terminated diamond(111)", "semiconductor": "diamond", "semiconductor_face": "(111)", "contact": "Ni5Ga3", "contact_structure": "relaxed from COD 1523251", "contact_space_group": "Cmmm", "spin": "none, so any magnetic order is left out", "terminating_element": "O", "segregated_element": null, "method": "Periodic cells of alternating semiconductor and contact, each with two interfaces and its own orientation of the contact, which takes the strain. The learned potential PET-MAD chose each cell's endings and arrangement. Our DFT code then relaxed all but the semiconductor's middle in r²SCAN (PAW, 480 eV). A barrier joins r²SCAN's Fermi level to the bulk's HSE06 band edges through the electrostatic potential in that middle, with spin–orbit coupling in the valence edge. It and the interface energy are means of the cell's two interfaces. The interface energy is against the bulk semiconductor and the strained contact, whose strain energy is the learned potential's, at the chemical potentials given, which are in the middle of any range that is left free, and against the pure element for any added atoms. That with no reservoir has each cell at the potentials that favour it least, of those that the two crystals allow. A relaxation has settled once its forces are under 0.12 eV/Å and the next step promises under 0.03 eV, or once they are under 0.35 eV/Å and two steps have gained under 0.03 eV.", "check_against_measurements": {"summary": "This method failed its comparison with measurements on such contacts. Against published hole barriers of 38 contacts on bare or terminated diamond, it was 0.62 eV off (root mean square), and 0.31 eV too high on average. The difference between two contacts or terminations was 0.66 eV off, which ties with the 0.67 eV of predicting none. Compounds and interface energies are unchecked. That comparison came before terminated faces were made to keep their order, and a rerun of most of those cases was no better. The calculated gap is 5.30 eV, against a measured 5.47 (as quoted by Baumann and Nemanich, Journal of Applied Physics 83, 2072, 1998). So these values are this method's, and aren't known to be a real contact's.", "properties": {}}, "notes": ["with one cell, the barrier is that of the arrangement found, and another search could give a different one", "the interface energy includes the added atoms' binding, against their own gas or crystal, so it can be negative", "every interface is clean and at 0 K; the search lets the outer 3 to 4 Å of each crystal mix, which for a reactive metal can take up most or all of the contact, as that may be only 11 Å thick", "the search is short and can miss the lowest arrangement, and the barriers have no image lowering or band bending", "the k-mesh is shifted to leave out the zone's centre, so states at a band's very edge aren't sampled; a negative barrier means that the Fermi level lies in the band, and its size is rough", "VASP supplied the band edges' small steps from the k-mesh to the true extrema, and the spin–orbit shift", "each face has one terminating atom for each of its outer atoms, and the search favoured arrangements that keep that layer on it under the contact"], "electron_barrier_eV": 4.12, "hole_barrier_eV": 1.18, "hse06_band_gap_eV": 5.3, "interface_energy_J_per_m2": -2.49, "interface_energy_with_no_reservoir_J_per_m2": -2.13, "values_are": "means over the cells", "cells_without_a_result": 0, "barrier_standard_error_eV": 0.52, "barrier_standard_error_is": "from the 0.52 eV by which such a contact's cells usually scatter", "chemical_potentials_against_the_elements_eV": {"C": 0.0, "Ni": -0.29, "Ga": -0.48}, "cells": [{"contact_face": "(010)", "contact_strains_percent": [2.1, -2.2], "area_angstrom2": 49.4, "formula": "C180Ga22Ni29O18", "electron_barrier_eV": 4.12, "hole_barrier_eV": 1.18, "interface_energy_J_per_m2": -2.49, "k_mesh": [4, 4, 1], "largest_force_eV_per_angstrom": 0.265, "relaxation_settled": true, "thickest_mixed_layer_angstrom": 0.0, "contact_atoms": 51, "contact_atoms_over_3.6_angstrom_from_the_semiconductors": 40, "structure_from_the_learned_potential": {"lattice_angstrom": [[7.553, 0.0, 0.0], [-3.777, 6.541, 0.0], [2.062, -1.041, 35.532]], "species": ["Ni", "Ni", "Ni", "Ga", "Ni", "Ni", "Ga", "Ni", "Ga", "Ni", "Ni", "Ga", "Ga", "Ga", "O", "O", "O", "O", "O", "O", "O", "O", "O", "C", "C", "C", "C", "C", "C", "C", "C", "C", "C", "C", "C", "C", "C", "C", "C", "C", "C", "C", "C", "C", "C", "C", "C", "C", "C", "C", "C", "C", "C", "C", "C", "C", "C", "C", "C", "C", "C", "C", "C", "C", "C", "C", "C", "C", "C", "C", "C", "C", "C", "C", "C", "C", "C", "C", "C", "C", "C", "C", "C", "C", "C", "C", "C", "C", "C", "C", "C", "C", "C", "C", "C", "C", "C", "C", "C", "C", "C", "C", "C", "C", "C", "C", "C", "C", "C", "C", "C", "C", "C", "C", "C", "C", "C", "C", "C", "C", "C", "C", "C", "C", "C", "C", "C", "C", "C", "C", "C", "C", "C", "C", "C", "C", "C", "C", "C", "C", "C", "C", "C", "C", "C", "C", "C", "C", "C", "C", "C", "C", "C", "C", "C", "C", "C", "C", "C", "C", "C", "C", "C", "C", "C", "C", "C", "C", "C", "C", "C", "C", "C", "C", "C", "C", "C", "C", "C", "C", "C", "C", "C", "C", "C", "C", "C", "C", "C", "C", "C", "C", "C", "C", "C", "C", "C", "C", "C", "C", "C", "C", "C", "O", "O", "O", "O", "O", "O", "O", "O", "O", "Ga", "Ga", "Ga", "Ga", "Ni", "Ga", "Ga", "Ni", "Ni", "Ni", "Ni", "Ni", "Ni", "Ga", "Ga", "Ni", "Ni", "Ni", "Ni", "Ga", "Ga", "Ga", "Ga", "Ni", "Ni", "Ni", "Ni", "Ni", "Ni", "Ga", "Ga", "Ni", "Ni", "Ni", "Ni", "Ga", "Ga"], "cartesian_positions_angstrom": [[0.822, 0.062, -15.184], [4.667, 0.159, -15.126], [2.66, 4.814, -15.11], [6.572, 1.547, -15.13], [-1.025, 4.926, -15.049], [0.82, 3.102, -15.073], [2.717, 1.526, -15.086], [4.627, 3.062, -14.911], [1.152, 5.116, -13.232], [2.531, 2.962, -13.222], [3.916, 5.045, -13.202], [-1.249, 3.696, -13.082], [4.859, 1.36, -13.048], [1.308, 0.678, -13.008], [6.281, 2.149, -11.973], [1.22, 2.225, -11.965], [7.485, 0.003, -11.944], [2.52, 4.404, -11.936], [-1.18, 6.513, -11.935], [0.035, 4.352, -11.915], [3.727, 2.212, -11.908], [1.278, 6.499, -11.902], [-2.506, 4.365, -11.888], [-1.254, 6.541, -10.565], [1.26, 2.187, -10.559], [6.284, 2.178, -10.552], [-3.781, 6.531, -10.55], [2.522, 4.367, -10.534], [3.763, 2.186, -10.523], [0.003, 4.36, -10.521], [1.26, 6.535, -10.515], [-2.52, 4.366, -10.511], [1.256, 0.725, -10.038], [-0.006, 2.905, -10.026], [2.514, 2.912, -10.016], [5.03, 2.906, -10.003], [1.257, 5.089, -10.002], [6.294, 0.727, -10.016], [3.777, 5.088, -10.002], [3.775, 0.725, -10.005], [-1.256, 5.09, -9.999], [1.257, 0.728, -8.492], [-0.002, 2.903, -8.48], [5.039, 2.905, -8.467], [2.512, 2.908, -8.477], [1.259, 5.082, -8.466], [-1.254, 5.086, -8.467], [3.778, 0.726, -8.47], [3.777, 5.089, -8.468], [6.298, 0.731, -8.473], [0.005, 1.455, -7.96], [2.514, 1.452, -7.963], [1.257, 3.628, -7.954], [-1.256, 3.63, -7.955], [3.775, 3.632, -7.959], [-2.514, 5.82, -7.96], [5.037, 1.453, -7.951], [2.519, 5.815, -7.958], [0.001, 5.815, -7.949], [2.518, 1.453, -6.423], [-0.0, 1.453, -6.42], [-1.254, 3.632, -6.417], [1.254, 3.634, -6.417], [3.776, 3.632, -6.419], [-2.518, 5.818, -6.421], [5.034, 1.45, -6.414], [2.516, 5.818, -6.42], [0.005, 5.816, -6.413], [-0.0, -0.001, -5.904], [5.037, 4.363, -5.906], [2.52, -0.0, -5.911], [2.516, 4.363, -5.905], [3.775, 2.178, -5.902], [5.038, -0.002, -5.895], [0.001, 4.364, -5.9], [6.293, 2.177, -5.904], [1.26, 2.18, -5.91], [2.518, -0.002, -4.37], [5.032, -0.001, -4.356], [0.001, 0.003, -4.362], [2.516, 4.359, -4.362], [3.775, 2.182, -4.361], [-0.002, 4.362, -4.362], [1.254, 2.18, -4.368], [-2.522, 4.36, -4.364], [6.295, 2.176, -4.363], [5.036, 2.907, -3.851], [3.775, 5.089, -3.851], [6.294, 0.723, -3.847], [-0.002, 2.908, -3.847], [-1.263, 5.086, -3.851], [1.263, 0.727, -3.85], [2.513, 2.904, -3.85], [1.258, 5.085, -3.848], [3.773, 0.728, -3.85], [5.036, 2.907, -2.313], [3.777, 5.088, -2.313], [6.294, 0.727, -2.313], [0.0, 2.907, -2.313], [-1.259, 5.088, -2.313], [1.259, 0.727, -2.313], [2.518, 2.907, -2.313], [1.259, 5.088, -2.313], [3.777, 0.727, -2.313], [-1.259, 3.634, -1.799], [-2.518, 5.814, -1.799], [0.0, 1.454, -1.799], [1.259, 3.634, -1.799], [0.0, 5.814, -1.799], [2.518, 1.454, -1.799], [3.777, 3.634, -1.799], [2.518, 5.814, -1.799], [5.036, 1.454, -1.799], [-1.259, 3.634, -0.257], [-2.518, 5.814, -0.257], [0.0, 1.454, -0.257], [1.259, 3.634, -0.257], [0.0, 5.814, -0.257], [2.518, 1.454, -0.257], [3.777, 3.634, -0.257], [2.518, 5.814, -0.257], [5.036, 1.454, -0.257], [0.0, 4.361, 0.257], [-1.259, 6.541, 0.257], [1.259, 2.18, 0.257], [2.518, 4.361, 0.257], [1.259, 6.541, 0.257], [3.777, 2.18, 0.257], [5.036, 4.361, 0.257], [0.0, 0.0, 0.257], [-1.259, 2.18, 0.257], [0.0, 4.361, 1.799], [-1.259, 6.541, 1.799], [1.259, 2.18, 1.799], [2.518, 4.361, 1.799], [1.259, 6.541, 1.799], [3.777, 2.18, 1.799], [5.036, 4.361, 1.799], [0.0, 0.0, 1.799], [-1.259, 2.18, 1.799], [1.259, 5.088, 2.313], [3.777, 0.727, 2.313], [2.518, 2.907, 2.313], [3.777, 5.088, 2.313], [6.294, 0.727, 2.313], [5.036, 2.907, 2.313], [-1.259, 5.088, 2.313], [1.259, 0.727, 2.313], [0.0, 2.907, 2.313], [1.262, 5.086, 3.852], [3.78, 0.724, 3.851], [2.518, 2.905, 3.85], [3.778, 5.084, 3.849], [6.294, 0.727, 3.851], [5.038, 2.905, 3.848], [-1.257, 5.088, 3.852], [1.262, 0.726, 3.848], [0.001, 2.905, 3.85], [-1.259, 3.633, 4.36], [5.036, 1.453, 4.358], [0.002, 1.449, 4.36], [1.26, 3.631, 4.364], [3.779, 3.631, 4.358], [-2.518, 5.814, 4.362], [2.522, 5.814, 4.36], [2.52, 1.45, 4.364], [0.002, 5.814, 4.367], [-1.263, 3.634, 5.898], [0.0, 1.446, 5.901], [5.039, 1.454, 5.895], [1.263, 3.633, 5.907], [3.779, 3.631, 5.898], [2.52, 5.814, 5.901], [-2.512, 5.812, 5.904], [2.524, 1.454, 5.907], [0.001, 5.811, 5.909], [-0.0, 4.355, 6.417], [3.784, 2.183, 6.42], [5.04, 0.0, 6.415], [0.006, -0.01, 6.427], [-2.522, 4.36, 6.42], [1.257, 2.173, 6.419], [2.524, 4.36, 6.422], [-1.258, 2.182, 6.414], [2.52, 0.001, 6.429], [0.002, 4.358, 7.948], [5.043, 0.0, 7.942], [-1.255, 2.177, 7.94], [3.781, 2.181, 7.954], [1.261, 2.167, 7.954], [3.782, 6.533, 7.964], [2.518, 4.351, 7.96], [5.035, 4.356, 7.956], [-1.249, 6.542, 7.972], [0.006, 2.9, 8.458], [-1.256, 5.077, 8.475], [2.504, 2.893, 8.469], [5.047, 2.906, 8.479], [3.802, 0.731, 8.485], [6.303, 0.735, 8.475], [3.772, 5.075, 8.485], [1.259, 0.716, 8.495], [1.254, 5.089, 8.487], [6.337, 0.86, 9.822], [3.889, 0.796, 9.847], [0.021, 2.906, 9.838], [2.445, 2.864, 9.861], [1.182, 5.076, 9.854], [-1.27, 5.061, 9.877], [5.07, 2.89, 9.874], [1.24, 0.681, 9.896], [3.783, 5.07, 9.898], [2.411, 5.971, 10.87], [2.702, 0.036, 10.929], [3.697, 3.451, 11.021], [-1.133, 3.595, 11.091], [1.137, 2.166, 11.117], [0.97, 0.469, 12.914], [4.816, 0.561, 12.933], [1.026, 3.806, 12.912], [2.886, 1.978, 12.946], [4.856, 3.837, 12.98], [-0.799, 2.032, 12.995], [-0.856, 5.643, 13.065], [2.866, 5.601, 13.093], [2.915, 3.765, 14.589], [-0.844, 3.804, 14.615], [4.81, 2.158, 14.819], [1.035, 2.172, 14.84], [-2.77, 5.448, 14.881], [1.014, 5.423, 14.868], [2.908, 0.545, 15.075], [6.691, 0.553, 15.08], [4.798, 3.786, 16.699], [1.022, 3.799, 16.715], [2.909, 2.351, 16.704], [-0.861, 2.352, 16.71], [1.022, 0.557, 16.724], [4.798, 0.539, 16.697], [2.911, 5.27, 16.706], [-0.87, 5.264, 16.716], [6.688, 0.559, 18.357], [2.909, 0.552, 18.345], [-2.747, 5.413, 18.532], [1.021, 5.456, 18.55], [1.018, 2.192, 18.608], [4.791, 2.158, 18.562], [2.886, 3.821, 18.803], [-0.874, 3.741, 18.846]]}, "structure_relaxed_in_r2scan": {"lattice_angstrom": [[7.553, 0.0, 0.0], [-3.777, 6.541, 0.0], [1.992, -1.022, 35.565]], "species": ["Ni", "Ni", "Ni", "Ga", "Ni", "Ni", "Ga", "Ni", "Ga", "Ni", "Ni", "Ga", "Ga", "Ga", "O", "O", "O", "O", "O", "O", "O", "O", "O", "C", "C", "C", "C", "C", "C", "C", "C", "C", "C", "C", "C", "C", "C", "C", "C", "C", "C", "C", "C", "C", "C", "C", "C", "C", "C", "C", "C", "C", "C", "C", "C", "C", "C", "C", "C", "C", "C", "C", "C", "C", "C", "C", "C", "C", "C", "C", "C", "C", "C", "C", "C", "C", "C", "C", "C", "C", "C", "C", "C", "C", "C", "C", "C", "C", "C", "C", "C", "C", "C", "C", "C", "C", "C", "C", "C", "C", "C", "C", "C", "C", "C", "C", "C", "C", "C", "C", "C", "C", "C", "C", "C", "C", "C", "C", "C", "C", "C", "C", "C", "C", "C", "C", "C", "C", "C", "C", "C", "C", "C", "C", "C", "C", "C", "C", "C", "C", "C", "C", "C", "C", "C", "C", "C", "C", "C", "C", "C", "C", "C", "C", "C", "C", "C", "C", "C", "C", "C", "C", "C", "C", "C", "C", "C", "C", "C", "C", "C", "C", "C", "C", "C", "C", "C", "C", "C", "C", "C", "C", "C", "C", "C", "C", "C", "C", "C", "C", "C", "C", "C", "C", "C", "C", "C", "C", "C", "C", "C", "C", "C", "O", "O", "O", "O", "O", "O", "O", "O", "O", "Ga", "Ga", "Ga", "Ga", "Ni", "Ga", "Ga", "Ni", "Ni", "Ni", "Ni", "Ni", "Ni", "Ga", "Ga", "Ni", "Ni", "Ni", "Ni", "Ga", "Ga", "Ga", "Ga", "Ni", "Ni", "Ni", "Ni", "Ni", "Ni", "Ga", "Ga", "Ni", "Ni", "Ni", "Ni", "Ga", "Ga"], "cartesian_positions_angstrom": [[0.848, 0.04, -15.171], [4.708, 0.136, -15.135], [2.671, 4.788, -15.09], [6.602, 1.536, -15.145], [-0.956, 4.923, -15.049], [0.855, 3.063, -15.083], [2.754, 1.498, -15.096], [4.66, 3.036, -14.901], [1.14, 5.107, -13.238], [2.518, 2.937, -13.22], [3.881, 5.073, -13.147], [-1.269, 3.718, -13.095], [4.884, 1.368, -13.06], [1.33, 0.675, -13.018], [6.295, 2.156, -11.982], [1.212, 2.223, -11.967], [7.493, 0.009, -11.941], [2.512, 4.396, -11.926], [-1.182, 6.5, -11.938], [0.022, 4.35, -11.922], [3.74, 2.216, -11.913], [1.273, 6.494, -11.918], [-2.525, 4.358, -11.878], [-1.251, 6.544, -10.57], [1.267, 2.187, -10.565], [6.29, 2.182, -10.563], [-3.775, 6.538, -10.547], [2.519, 4.368, -10.533], [3.766, 2.184, -10.534], [0.003, 4.363, -10.531], [1.257, 6.535, -10.529], [-2.517, 4.372, -10.513], [1.268, 0.727, -10.041], [0.001, 2.908, -10.04], [2.519, 2.91, -10.02], [5.034, 2.908, -10.022], [1.256, 5.089, -10.012], [6.291, 0.728, -10.032], [3.777, 5.09, -10.007], [3.776, 0.726, -10.016], [-1.254, 5.096, -10.011], [1.257, 0.732, -8.492], [0.001, 2.907, -8.49], [5.032, 2.91, -8.483], [2.514, 2.907, -8.48], [1.254, 5.089, -8.474], [-1.26, 5.089, -8.477], [3.777, 0.733, -8.479], [3.778, 5.093, -8.474], [6.296, 0.73, -8.485], [-0.001, 1.457, -7.974], [2.515, 1.453, -7.967], [1.258, 3.635, -7.965], [-1.257, 3.632, -7.966], [3.772, 3.637, -7.962], [-2.515, 5.824, -7.964], [5.038, 1.458, -7.965], [2.516, 5.816, -7.966], [-0.005, 5.82, -7.959], [2.518, 1.454, -6.425], [0.001, 1.456, -6.431], [-1.257, 3.632, -6.424], [1.256, 3.632, -6.424], [3.777, 3.636, -6.421], [-2.521, 5.817, -6.423], [5.036, 1.455, -6.423], [2.518, 5.817, -6.426], [0.0, 5.817, -6.418], [-0.002, 0.005, -5.912], [5.038, 4.362, -5.909], [2.515, 0.001, -5.907], [2.515, 4.362, -5.912], [3.776, 2.181, -5.909], [5.037, 0.002, -5.907], [-0.001, 4.362, -5.908], [6.296, 2.179, -5.912], [1.258, 2.179, -5.912], [2.52, 0.002, -4.365], [5.033, 0.001, -4.367], [0.002, 0.004, -4.371], [2.519, 4.36, -4.371], [3.777, 2.181, -4.368], [0.004, 4.366, -4.368], [1.26, 2.18, -4.371], [-2.518, 4.363, -4.367], [6.297, 2.179, -4.37], [5.037, 2.908, -3.856], [3.775, 5.091, -3.856], [6.294, 0.726, -3.854], [0.002, 2.912, -3.856], [-1.258, 5.088, -3.855], [1.26, 0.728, -3.854], [2.518, 2.908, -3.855], [1.264, 5.089, -3.854], [3.778, 0.73, -3.852], [5.036, 2.907, -2.313], [3.777, 5.088, -2.313], [6.294, 0.727, -2.313], [0.0, 2.907, -2.313], [-1.259, 5.088, -2.313], [1.259, 0.727, -2.313], [2.518, 2.907, -2.313], [1.259, 5.088, -2.313], [3.777, 0.727, -2.313], [-1.259, 3.634, -1.799], [-2.518, 5.814, -1.799], [0.0, 1.454, -1.799], [1.259, 3.634, -1.799], [0.0, 5.814, -1.799], [2.518, 1.454, -1.799], [3.777, 3.634, -1.799], [2.518, 5.814, -1.799], [5.036, 1.454, -1.799], [-1.259, 3.634, -0.257], [-2.518, 5.814, -0.257], [0.0, 1.454, -0.257], [1.259, 3.634, -0.257], [0.0, 5.814, -0.257], [2.518, 1.454, -0.257], [3.777, 3.634, -0.257], [2.518, 5.814, -0.257], [5.036, 1.454, -0.257], [0.0, 4.361, 0.257], [-1.259, 6.541, 0.257], [1.259, 2.18, 0.257], [2.518, 4.361, 0.257], [1.259, 6.541, 0.257], [3.777, 2.18, 0.257], [5.036, 4.361, 0.257], [0.0, 0.0, 0.257], [-1.259, 2.18, 0.257], [0.0, 4.361, 1.799], [-1.259, 6.541, 1.799], [1.259, 2.18, 1.799], [2.518, 4.361, 1.799], [1.259, 6.541, 1.799], [3.777, 2.18, 1.799], [5.036, 4.361, 1.799], [0.0, 0.0, 1.799], [-1.259, 2.18, 1.799], [1.259, 5.088, 2.313], [3.777, 0.727, 2.313], [2.518, 2.907, 2.313], [3.777, 5.088, 2.313], [6.294, 0.727, 2.313], [5.036, 2.907, 2.313], [-1.259, 5.088, 2.313], [1.259, 0.727, 2.313], [0.0, 2.907, 2.313], [1.259, 5.089, 3.855], [3.778, 0.726, 3.853], [2.518, 2.91, 3.855], [3.776, 5.09, 3.854], [6.293, 0.726, 3.855], [5.036, 2.907, 3.854], [-1.26, 5.088, 3.854], [1.259, 0.725, 3.855], [-0.002, 2.907, 3.855], [-1.26, 3.636, 4.37], [5.034, 1.454, 4.368], [0.0, 1.451, 4.37], [1.258, 3.634, 4.37], [3.778, 3.636, 4.37], [-2.517, 5.813, 4.374], [2.519, 5.814, 4.373], [2.52, 1.453, 4.369], [-0.001, 5.815, 4.369], [-1.26, 3.64, 5.908], [-0.002, 1.448, 5.909], [5.037, 1.455, 5.906], [1.26, 3.631, 5.909], [3.775, 3.634, 5.911], [2.518, 5.816, 5.913], [-2.516, 5.814, 5.915], [2.516, 1.451, 5.912], [0.001, 5.814, 5.909], [0.005, 4.36, 6.424], [3.778, 2.178, 6.423], [5.038, -0.0, 6.426], [0.005, -0.006, 6.43], [-2.519, 4.361, 6.427], [1.256, 2.173, 6.42], [2.517, 4.361, 6.429], [-1.256, 2.184, 6.417], [2.522, -0.003, 6.431], [0.002, 4.366, 7.956], [5.034, 0.004, 7.955], [-1.261, 2.187, 7.945], [3.775, 2.182, 7.962], [1.259, 2.175, 7.953], [3.778, 6.536, 7.971], [2.511, 4.364, 7.97], [5.034, 4.363, 7.969], [-1.257, 6.539, 7.977], [0.014, 2.9, 8.477], [-1.25, 5.075, 8.491], [2.507, 2.896, 8.486], [5.045, 2.905, 8.494], [3.798, 0.728, 8.505], [6.309, 0.736, 8.49], [3.777, 5.073, 8.507], [1.265, 0.721, 8.51], [1.26, 5.085, 8.515], [6.34, 0.85, 9.831], [3.891, 0.798, 9.861], [0.011, 2.917, 9.841], [2.439, 2.874, 9.863], [1.19, 5.061, 9.873], [-1.274, 5.077, 9.885], [5.066, 2.899, 9.883], [1.235, 0.682, 9.899], [3.787, 5.067, 9.911], [2.422, 5.963, 10.894], [2.694, 0.057, 10.957], [3.687, 3.436, 11.048], [-1.14, 3.619, 11.122], [1.101, 2.16, 11.141], [0.946, 0.449, 12.954], [4.808, 0.57, 12.97], [0.992, 3.808, 12.93], [2.846, 1.964, 12.936], [4.838, 3.862, 12.994], [-0.803, 2.047, 12.998], [-0.866, 5.635, 13.078], [2.847, 5.596, 13.115], [2.886, 3.748, 14.582], [-0.864, 3.798, 14.632], [4.795, 2.172, 14.846], [1.016, 2.168, 14.873], [-2.795, 5.43, 14.914], [0.986, 5.417, 14.895], [2.886, 0.537, 15.089], [6.667, 0.552, 15.095], [4.776, 3.782, 16.728], [1.0, 3.799, 16.729], [2.901, 2.34, 16.722], [-0.878, 2.342, 16.745], [1.0, 0.542, 16.749], [4.777, 0.541, 16.724], [2.879, 5.27, 16.726], [-0.905, 5.262, 16.746], [6.669, 0.546, 18.386], [2.887, 0.543, 18.377], [-2.774, 5.389, 18.562], [0.991, 5.443, 18.564], [1.001, 2.203, 18.606], [4.78, 2.164, 18.599], [2.863, 3.811, 18.83], [-0.895, 3.737, 18.903]]}}], "notes_on_the_results": {"notes": ["the search could add or remove atoms at the chemical potentials given, as if from a reservoir, and the interface energy includes what that gained; had the two crystals been their only source, with pure elements left over, the same cells would give −2.13 J/m², or less if those elements reacted in turn"]}, "run_times": ["structure search with the learned potential PET-MAD, 3 runs (249 to 306 atoms): 1,385 to 1,792 s each on 16 vCPUs (AMD EPYC, Intel Xeon).", "r²SCAN relaxation in our DFT code (249 atoms): 448 s on 16 vCPUs (Intel Xeon).", "r²SCAN single point in our DFT code (249 atoms): 2,079 s on 16 vCPUs (Intel Xeon)."]}